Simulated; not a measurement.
{"formula": "C10H8Cl3N3OS", "space_group": "P-1", "property": "relaxed structure and formation energy", "method": {"name": "r²SCAN+rVV10", "program": "dft", "known_error": "On molecular and organic crystals with hydrogen in our tests, none with a Hubbard U, it put 14 formation energies 0.1 eV per atom below their measured enthalpies, and made volumes 5% too small, on average. Its competing phases and elements may have used any of our builds. Put on one zero, their energies agreed within 0.13 meV per atom in nine of ten, but about one magnetic run in fifty ended in another state."}, "notes": ["The hull is built from a list of measured and predicted phases of these elements, in the same method. Most of those were relaxed by a learned potential and then loosely by DFT, which in a few left the potential's cell as it was.", "The formation energy leaves out zero-point energy, which matters with so much hydrogen.", "The cohesive energy is relative to free atoms, and not to free molecules.", "An organic compound can lie far above the hull and still keep, since its bonds change only over high barriers.", "The groups are judged by their atoms' distances, and leave out bonds to metals.", "A label such as C1 counts that element's sites, in the structure's order.", "The formation energy is relative to graphite, H₂ molecules, O₂ molecules, N₂ molecules, orthorhombic S₈ and Cl₂ molecules.", "Our list of phases has no other structure of this formula, so none was compared."], "caution": "Some of these results are doubtful; see the notes after them.", "values": {"formation_energy_eV_per_atom": -0.055, "energy_above_hull_meV_per_atom": 373, "cohesive_energy_eV_per_atom": 4.67, "band_gap_eV": 1.66, "gap_is_direct": true, "least_direct_gap_eV": 1.66, "density_g_per_cm3": 1.82, "volume_Å3_per_atom": 11.4, "magnetic_order": "none", "covalent_groups_of_non_metals_per_formula_unit": {"C10H8Cl3N3OS": 1}, "dimensions_of_bonding": 0, "is_polar": false, "nearest_neighbours_Å": {"C–H": 1.09, "C–N": 1.32, "C–C": 1.38, "C–O": 1.42, "N–S": 1.6, "C–Cl": 1.7}, "neighbours": {"C1 and C5": "2 H at 1.09 to 1.10 Å (108 to 109° apart), 1 N at 1.46 to 1.47 Å and 1 C at 1.51 to 1.52 Å (N–C–C 109°)", "C2 and C3": "2 H at 1.09 to 1.10 Å (109° apart), 1 O at 1.42 Å and 1 C at 1.51 to 1.52 Å (O–C–C 111 to 112°)", "C4": "2 N at 1.34 and 1.37 Å and 1 C at 1.42 Å", "C6, C7 and C9": "2 C at 1.38 to 1.43 Å (107 to 109° apart) and 1 Cl at 1.70 to 1.71 Å", "C8": "3 C (1 at 1.38, 1 at 1.42 and 1 at 1.48 Å)", "C10": "1 N at 1.32 Å and 2 C at 1.42 and 1.48 Å", "H1, H2, H3, H4, H5, H6, H7 and H8": "1 C at 1.09 to 1.10 Å", "O": "2 C at 1.42 Å (110° apart)", "N1 and N3": "1 C at 1.32 to 1.34 Å and 1 S at 1.60 Å (C–N–S 118 to 123°)", "N2": "3 C (1 at 1.37, 1 at 1.46 and 1 at 1.47 Å)", "S": "2 N at 1.60 Å (112° apart)", "Cl1, Cl2 and Cl3": "1 C at 1.70 to 1.71 Å"}, "lowest_mixture_of_other_formulas": [{"formula": "NH4Cl", "space_group": "P-43m", "share_of_atoms": 0.462, "formation_energy_eV_per_atom": -0.706, "structure_is_from": "the Materials Project"}, {"formula": "C", "share_of_atoms": 0.365}, {"formula": "S2Cl2", "space_group": "Fdd2", "share_of_atoms": 0.077, "formation_energy_eV_per_atom": -0.269, "structure_is_from": "the Materials Project"}, {"formula": "CO2", "space_group": "Pa-3", "share_of_atoms": 0.058, "formation_energy_eV_per_atom": -1.384, "structure_is_from": "the Materials Project"}, {"formula": "N2", "space_group": "P4_2/mnm", "share_of_atoms": 0.038, "formation_energy_eV_per_atom": -0.047, "structure_is_from": "the Materials Project"}], "energy_above_that_mixture_meV_per_atom": 373}, "structure": {"cell": {"a": 7.221, "b": 8.501, "c": 9.905, "alpha": 97.64, "beta": 93.18, "gamma": 99.38}, "sites": [["C", "2i", 0.0015, 0.3352, 0.1712], ["C", "2i", 0.0641, 0.7404, 0.9746], ["C", "2i", 0.245, 0.2768, 0.9633], ["C", "2i", 0.2503, 0.3099, 0.3391], ["C", "2i", 0.3203, 0.3545, 0.1066], ["C", "2i", 0.3308, 0.8754, 0.5898], ["C", "2i", 0.345, 0.7861, 0.4645], ["C", "2i", 0.4107, 0.2451, 0.3801], ["C", "2i", 0.48, 0.8572, 0.6843], ["C", "2i", 0.4927, 0.2867, 0.5229], ["H", "2i", 0.0066, 0.4657, 0.1812], ["H", "2i", 0.0828, 0.8726, 0.9837], ["H", "2i", 0.0958, 0.7137, 0.7586], ["H", "2i", 0.1986, 0.7067, 1.0043], ["H", "2i", 0.2355, 0.1457, 0.9542], ["H", "2i", 0.3367, 0.3215, 0.8877], ["H", "2i", 0.332, 0.4861, 0.1146], ["H", "2i", 0.4593, 0.3279, 0.1318], ["O", "2i", 0.0644, 0.3147, 0.9312], ["N", "2i", 0.152, 0.3822, 0.4314], ["N", "2i", 0.188, 0.2977, 0.2044], ["N", "2i", 0.4188, 0.368, 0.6227], ["S", "2i", 0.2201, 0.4201, 0.591], ["Cl", "2i", 0.166, 0.992, 0.628], ["Cl", "2i", 0.2004, 0.7704, 0.3206], ["Cl", "2i", 0.4883, 0.0379, 0.1547]], "relaxed_in": "r²SCAN+rVV10", "before_relaxation": {"source": "a measured one from the Crystallography Open Database", "space_group": "P-1", "cell": {"a": 7.226, "b": 8.913, "c": 10.049, "alpha": 98.59, "beta": 93.05, "gamma": 99.43}, "sites": [["C", "2i", 0.0062, 0.3349, 0.1684], ["C", "2i", 0.0565, 0.7346, 0.9764], ["C", "2i", 0.2521, 0.2837, 0.9648], ["C", "2i", 0.2534, 0.3138, 0.3361], ["C", "2i", 0.3257, 0.3551, 0.1077], ["C", "2i", 0.3362, 0.8694, 0.587], ["C", "2i", 0.3538, 0.7845, 0.4649], ["C", "2i", 0.4113, 0.2497, 0.3778], ["C", "2i", 0.4802, 0.8496, 0.6835], ["C", "2i", 0.4867, 0.2882, 0.5209], ["H", "2i", 0.0134, 0.4458, 0.1805], ["H", "2i", 0.0702, 0.8459, 0.986], ["H", "2i", 0.0835, 0.7065, 0.7721], ["H", "2i", 0.1786, 0.7095, 0.9997], ["H", "2i", 0.2428, 0.1727, 0.9547], ["H", "2i", 0.3396, 0.3213, 0.9024], ["H", "2i", 0.3403, 0.4664, 0.1175], ["H", "2i", 0.4478, 0.3283, 0.128], ["O", "2i", 0.0733, 0.3198, 0.9328], ["N", "2i", 0.1548, 0.3861, 0.4249], ["N", "2i", 0.1919, 0.2973, 0.2012], ["N", "2i", 0.4105, 0.3649, 0.6194], ["S", "2i", 0.2157, 0.4203, 0.5849], ["Cl", "2i", 0.1735, 0.9846, 0.6228], ["Cl", "2i", 0.2162, 0.7725, 0.3193], ["Cl", "2i", 0.4934, 0.0497, 0.1561]]}}, "measured": ["Measured at 299 K: a = 7.226 Å, b = 8.913 Å, c = 10.049 Å, α = 98.59°, β = 93.05° and γ = 99.43° (Chemical Communications, 2005; COD 7101134). The relaxed volume is 5.8% smaller. In the measured cell, the relaxed fractional coordinates put every atom but H within 0.12 Å of its measured place, and every H within 0.25 Å. A measured place of H is often rough, above all where it was found with X-rays, which hardly see H and put it too near the atom that it is bonded to."], "notes_on_the_results": {"notes": ["DFT reaches this structure both by itself and after a learned potential has taken the relaxation's first steps. No distortion of lower symmetry was looked for, except any that an order of spins or orbitals brings, so the crystal may be unstable against one.", "Its volume ends 6% smaller than in the measured structure from which it began. The calculation leaves out thermal and zero-point expansion.", "The strongest bonds, judged by their lengths, form separate C₁₀H₈ON₃SCl₃ groups, and the shortest contact between those is H–O at 2.41 Å. Between atoms other than H it is O–Cl at 2.99 Å.", "No moments survive from a start with parallel spins.", "The band gap is direct, at the zone-boundary point k = (0, 0.5, 0). Here k is in the reciprocal axes of the conventional cell.", "In our tests on crystals of molecules, so narrow a gap in r²SCAN+rVV10 was typically 25 to 40% narrower than HSE06's, which may itself be too narrow."]}, "run_times": {"relaxation_and_ground_state": ["The learned potential PET-MAD, first guess at the structure, which DFT may not use (52 atoms): 31 s on 4 vCPUs (Intel Xeon).", "r²SCAN+rVV10 single point, 2 runs (52 atoms, 18 k-points, spin-polarised): 12 s each on 16 vCPUs (AMD EPYC).", "r²SCAN+rVV10 relaxation, 5 runs (52 atoms): from 7 s (18 k-points, 2 steps) to 36 s (18 k-points, 14 steps) on 16 vCPUs (AMD EPYC), summing to 91 s.", "r²SCAN+rVV10 single point with band energies, 2 runs (52 atoms, 18 k-points): 9 s (bands at 8 k-points) and 22 s (bands at 80 k-points) on 16 vCPUs (AMD EPYC).", "Together these used 41 vCPU-minutes."]}}